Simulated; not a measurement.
{"formula": "LaBO3", "space_group": "Ama2", "property": "Bader charges", "method": {"name": "r²SCAN, with Bader's analysis of the density", "program": "our DFT code", "known_error": "In our tests on over 100 crystals, our DFT code's and VASP's mean charges of an element differed by 0.01 e in the median, and by about 0.3 e at most, in perchlorates, where our DFT code's match a calculation with all the electrons."}, "notes": ["A Bader charge is not an oxidation state: in a salt it's usually smaller, and in an alloy it also counts how the atoms share the space.", "Our own script averages the atoms' charges, and gives any maximum of the density on a bond between two like atoms of a non-metal or metalloid to those atoms.", "The remaining notes are on the crystal's structure and ground state.", "The gap in r²SCAN is typically 20 to 30% too narrow, by our tests."], "structure": {"cell": {"a": 8.984, "b": 6.925, "c": 4.432}, "sites": [["La", "4a", 0, 0, 0], ["B", "4b", 0.25, 0.1368, 0.4198], ["O", "4b", 0.25, 0.0669, 0.1298], ["O", "8c", 0.1115, 0.1699, 0.5474]], "relaxed_in": "r²SCAN", "starting_structure": "a calculated one from the Alexandria database"}, "values": {"mean_charges_e": {"La": 2.25, "B": 2.4, "O": -1.55}, "mean_basin_volumes_Å3": {"La": 18.8, "B": 1.8, "O": 16.1}}, "ground_state": {"method": "r²SCAN", "program": "our DFT code", "energy_above_hull_meV_per_atom": 82, "magnetic_order": "none"}, "notes_on_the_results": {"notes": ["The remaining notes are on the crystal's structure and ground state.", "The crystal lies 82 meV per atom above another structure of this formula, a measured one (COD 2208746) in space group Pnma."]}, "run_times": {"this_property": ["Our DFT code, r²SCAN single point with Bader charges (10 atoms, 288 k-points): 24 s on 4 vCPUs (Intel Xeon)."]}}